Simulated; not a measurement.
{"formula": "K2Li2SnTe4", "space_group": "Fmm2", "property": "refractive index and optical absorption", "method": {"name": "r²SCAN+rVV10 by independent particles, moved to HSE06's gap, without excitons, local fields, phonons or spin–orbit coupling", "program": "dft", "known_error": "In our tests on 54 crystals with direct gaps over 1.2 eV, it missed the refractive index measured below the gap by 3% on average, while Abbe numbers were about a quarter too high, and absorption near the edge was often only half the measured."}, "notes": ["If p, d or f levels of Te form a band edge, spin–orbit coupling mixes them, which can brighten a weak or forbidden transition, though not one that parity forbids, and can shrink the spread between polarisations.", "The onsets share the error of HSE06's gap. In our tests on 150 semiconductors to which it gave 1 to 4 eV, HSE06 missed the measured gap by 0.3 eV on average, and was up to about 1 eV too narrow in ionic ones.", "Coordinates of k are in the reciprocal axes of the conventional cell.", "The remaining notes are on the crystal's structure and ground state.", "The gap in r²SCAN+rVV10 is typically 20 to 30% too narrow, by our tests.", "With spin–orbit coupling a gap in r²SCAN+rVV10 is usually too narrow, so it needn't be nearer the real one than the gap without."], "caution": "Some of these results are doubtful; see the notes after them.", "structure": {"cell": {"a": 12.287, "b": 12.283, "c": 7.443}, "sites": [["K", "8b", 0.25, 0.25, 0], ["Li", "8d", 0.116, 0, 0.1035], ["Sn", "4a", 0, 0, 0.519], ["Te", "8c", 0, 0.1711, 0.274], ["Te", "8d", 0.177, 0, 0.7474]], "relaxed_in": "r²SCAN+rVV10", "starting_structure": "a calculated one, made by putting other elements into a structure from the Materials Project or the Crystallography Open Database and relaxing it with the learned potential PET-OMat"}, "values": {"refractive_index_at_long_wavelengths": 2.49, "electronic_permittivity": 6.18, "refractive_index_at_589_nm": 2.84, "refractive_index_at_589_nm_by_polarisation": {"along a": 2.76, "along b": 2.71, "along c": 3.03}, "birefringence_at_long_wavelengths": 0.214, "birefringence_at_589_nm": 0.313, "abbe_number": null, "onset_of_direct_absorption_at_1_per_μm_eV": 2.35, "onset_above_band_gap_eV": 0.64, "onset_of_direct_absorption_at_10_per_μm_eV": 2.64, "direct_absorption_at_589_nm_per_μm": 0.21, "efficiency_of_an_ideal_solar_cell_0.5_μm_thick_by_direct_absorption_percent": 12.4}, "ground_state": {"method": "r²SCAN+rVV10", "program": "dft", "energy_above_hull_meV_per_atom": 7, "magnetic_order": "none"}, "notes_on_the_results": {"notes": ["Every transition is moved up by 0.46 eV, which makes the least direct gap 1.93 eV, as in HSE06. The band gap in HSE06 is 1.71 eV, and without phonons nothing is absorbed between the two.", "The transition across r²SCAN+rVV10's least direct gap, at the zone-boundary point k = (1, 1, 0), is weak: its Kane energy 2|p|²/m is 0.06 eV, as a mean over polarisations (0.00 along a, 0.17 along b and 0.00 along c). That is summed over the 2 transitions within about 0.03 eV of the lowest. The first transition at that point whose mean Kane energy is 1 eV or more lies 1.57 eV higher.", "Direct absorption that is under 1 per μm, but can still matter in a thick piece, begins at the least direct gap of 1.93 eV.", "Some polarisation reaches 1 per μm at 2.28 eV, and at 2.46 eV all of them do, a spread of 0.18 eV. By axis, it is first reached at 2.46 eV along a, 2.28 eV along b and 2.32 eV along c.", "Up to 9 eV, the mean ε₂, smoothed by 0.1 eV, has peaks of 7.1 at 2.9 eV, 9.5 at 5.0 eV and 9.5 at 6.0 eV.", "Light of 589 nm lies above the direct gap, so the index there is the real part of a complex one, which we haven't tested and which can change fast with the wavelength. The mean index rises by 0.6002 from 656 to 486 nm, for an Abbe number of 3.1, which doesn't count, since the crystal absorbs at or near those wavelengths.", "Sunlight (AM1.5G) offers 22.1 mA/cm² above the band gap of 1.71 eV, of which a film 500 nm thick on a mirror, with no reflection at its front, absorbs 9.7 by direct transitions. With only the radiative loss of a perfect absorber with that gap, a film's efficiency would be 12.4%.", "Spin–orbit coupling, which is left out, narrows the least direct gap by 0.11 eV, and may move the onsets by as much."]}, "run_times": {"this_property": ["HSE06 single point with band energies (9 atoms, 45 k-points, bands at 6 k-points): 24 s on 16 vCPUs (Intel Xeon).", "r²SCAN+rVV10 single point with independent-particle optics (9 atoms, 4×4×4 k-mesh, 101 bands, k·p interpolation between the k-points): 37 s on 4 vCPUs (AMD EPYC).", "r²SCAN+rVV10 single point with independent-particle optics (9 atoms, 4×4×4 k-mesh, 1 k-point for the optics, 15 empty bands): 32 s on 4 vCPUs (Intel Xeon).", "Together these used 11 vCPU-minutes."]}}